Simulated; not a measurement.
{"formula": "TaVWMo", "space_group": "F-43m", "property": "plasma frequency and Fermi velocity", "method": {"name": "r²SCAN", "program": "The DFT code and BoltzTraP2 26.3.1", "known_error": "In our tests on 28 metals, its plasma frequencies missed the measured ones by 13% in the median and were mostly too high, most of all in the magnets Fe and FeSn, at 1.7 and 2.6 times the measured."}, "notes": ["BoltzTraP2 interpolated the bands from 120 irreducible k-points. The sums over the Fermi surface are at 300 K, without spin–orbit coupling. The plasma frequency is Drude's, unscreened. All electrons are taken to have one mean free path λ, which isn't calculated. Correlations that make electrons heavier are left out."], "structure": {"cell": {"a": 6.294}, "sites": [["Ta", "4a", 0, 0, 0], ["V", "4c", 0.25, 0.25, 0.25], ["W", "4b", 0.5, 0.5, 0.5], ["Mo", "4d", 0.75, 0.75, 0.75]], "relaxed_in": "r²SCAN", "starting_structure": "a calculated one from the Alexandria database"}, "values": {"plasma_frequency_eV": 7.44, "rms_fermi_velocity_1e5_m_per_s": 6.15, "resistivity_times_mean_free_path_1e-16_ohm_m2": 6.27}, "ground_state": {"method": "r²SCAN", "program": "dft", "energy_above_hull_meV_per_atom": 67, "magnetic_order": "none"}, "notes_on_the_results": {"notes": ["On their own k-mesh, these sums have 0.87 states per eV and atom at the Fermi level."]}, "run_times": {"this_property": ["r²SCAN single point with band energies, 3 runs (4 atoms, 9×9×9 k-mesh): from 7 s (bands at 56 k-points) to 12 s (bands at 320 k-points) on 4 vCPUs (AMD EPYC), summing to 27 s.", "BoltzTraP2, band interpolation and Boltzmann transport, 2 runs (4 atoms, 5 bands): 11 s (120 irreducible k-points) and 12 s (56 irreducible k-points) on 4 vCPUs (AMD EPYC).", "Together these used 3.3 vCPU-minutes."]}}